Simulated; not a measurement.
{"formula": "YMg2Ni9", "space_group": "R-3m", "property": "relaxed structure and formation energy", "method": {"name": "r²SCAN", "program": "dft", "known_error": "On magnetic metals in our tests, it missed measured formation enthalpies by 0.08 eV per atom and volumes by 2% on average. Its competing phases and elements may have used one too. Put on one zero, their energies agreed within 0.13 meV per atom in nine of ten, but about one magnetic run in fifty ended in another state."}, "notes": ["A learned potential took the relaxation's first steps, and DFT finished it. No distortion of lower symmetry was looked for, except any that an order of spins or orbitals brings, so the crystal may be unstable against one.", "The hull is built from a list of measured and predicted phases of these elements, in the same method. Most of those were relaxed by a learned potential and then loosely by DFT, which in a few left the potential's cell as it was.", "In our tests the cohesive energies of 22 transition metals missed by 0.4 eV per atom on average, and a compound carries its elements' errors in proportion.", "The states at the Fermi level are averaged over about 0.1 eV.", "A label such as Ni1 counts that element's sites, in the structure's order.", "Our list of phases has no other structure of this formula, so none was compared."], "caution": "Some of these results are doubtful; see the notes after them.", "structure": {"cell": {"a": 4.809, "c": 23.393}, "sites": [["Y", "3a", 0, 0, 0], ["Mg", "6c", 0, 0, 0.144], ["Ni", "3b", 0, 0, 0.5], ["Ni", "6c", 0, 0, 0.3337], ["Ni", "18h", 0.1654, 0.8346, 0.2492]], "relaxed_in": "r²SCAN", "before_relaxation": {"source": "a calculated one from the Materials Cloud three-dimensional crystals database, as copied in the data set Massive Atomic Diversity", "space_group": "R-3m", "cell": {"a": 4.783, "c": 23.32}, "sites": [["Y", "3a", 0, 0, 0], ["Mg", "6c", 0, 0, 0.1438], ["Ni", "3b", 0, 0, 0.5], ["Ni", "6c", 0, 0, 0.3336], ["Ni", "18h", 0.1656, 0.8344, 0.2491]]}}, "values": {"formation_energy_eV_per_atom": -0.232, "energy_above_hull_meV_per_atom": 0, "cohesive_energy_eV_per_atom": 4.35, "band_gap_eV": 0.0, "states_at_fermi_level_per_eV_per_atom": 0.66, "unenhanced_sommerfeld_coefficient_mJ_per_K2_per_mol_of_atoms": 1.57, "density_g_per_cm3": 7.08, "volume_Å3_per_atom": 13.01, "magnetic_order": "ferromagnetic", "kind_of_order_is_decided_in_this_method": true, "net_moment_μB_per_formula_unit": 3.25, "dimensions_of_bonding": 3, "is_polar": false, "nearest_neighbours_Å": {"Ni–Ni": 2.38, "Mg–Ni": 2.78, "Y–Ni": 2.78}, "neighbours": {"Y": "18 Ni (6 at 2.78 and 12 at 3.11 Å) and 2 Mg at 3.37 Å", "Mg": "12 Ni (6 at 2.78, 3 at 2.82 and 3 at 2.83 Å), 3 Mg at 2.97 Å and 1 Y at 3.37 Å", "Ni1": "6 Ni at 2.38 Å and 6 Mg at 2.83 Å [icosahedron]", "Ni2": "9 Ni (6 at 2.41 and 3 at 2.78 Å) and 3 Y at 2.78 Å", "Ni3": "7 Ni at 2.38 to 2.42 Å, 3 Mg (2 at 2.78 and 1 at 2.82 Å) and 2 Y at 3.11 Å [icosahedron]"}, "lowest_mixture_of_other_formulas": [{"formula": "MgNi2", "space_group": "P6_3/mmc", "share_of_atoms": 0.5, "formation_energy_eV_per_atom": -0.167, "structure_is_from": "the Materials Project"}, {"formula": "YNi5", "space_group": "P6/mmm", "share_of_atoms": 0.5, "formation_energy_eV_per_atom": -0.292, "structure_is_from": "the Materials Project"}], "energy_above_that_mixture_meV_per_atom": -2}, "notes_on_the_results": {"notes": ["The formation energy is relative to hcp Y (ferromagnetic in r²SCAN, unlike the real metal; the moments lower it by about 40 meV per atom), hcp Mg and ferromagnetic fcc Ni.", "The relaxed crystal is itself among the listed phases, one built by analogy.", "DFT often gives a metal weak moments that the real one lacks, so this one's may not be real."]}, "run_times": {"relaxation_and_ground_state": ["r²SCAN single point, 4 runs (12 atoms): from 11 s (64 k-points, spin-polarised) to 21 s (256 k-points, spin-polarised, light settings) on 4 vCPUs (AMD EPYC), summing to 59 s.", "r²SCAN single point, 2 runs (12 atoms, spin-polarised): 22 s (784 k-points) and 25 s (700 k-points) on 16 vCPUs (AMD EPYC).", "r²SCAN relaxation (12 atoms, 256 k-points, spin-polarised, 5 steps): 13 s on 16 vCPUs (AMD EPYC).", "r²SCAN single point, 4 runs (12 atoms, 256 k-points, spin-polarised, light settings): 30 s to 3.9 min each on 4 vCPUs (AMD EPYC), summing to 6.9 min.", "r²SCAN single point, 6 runs (spin-polarised): from 18 s to 2.0 min (both of those: 24 atoms, 128 k-points, light settings) on 16 vCPUs (AMD EPYC), summing to 4.3 min.", "r²SCAN relaxation (24 atoms, 128 k-points, spin-polarised, 5 steps): 1.7 min on 16 vCPUs (AMD EPYC).", "r²SCAN single point with band energies (12 atoms, 784 k-points, bands at 154 k-points, spin-polarised): 25 s on 16 vCPUs (AMD EPYC).", "Together these used 2.5 vCPU-hours."]}}